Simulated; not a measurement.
{"formula": "AgNbTeO6", "space_group": "P-31c", "property": "lattice thermal conductivity", "of": {"temperature_K": 300}, "method": {"name": "harmonic phonons by finite displacements in r²SCAN", "program": "Our DFT code for the forces and phonopy 4.13 for the interpolation, with our own scripts for the force constants and sums", "known_error": "In our tests of r²SCAN, 11 of 136 crystals with a measured structure had an imaginary mode, and in 7 crystals whose lowest mode was at 20i to 73i cm⁻¹, VASP's lay within 9 cm⁻¹ of it."}, "notes": ["The values leave out spin–orbit coupling.", "The remaining notes are on the crystal's structure and ground state.", "r²SCAN puts Cu's and Ag's filled d levels too high, so such a compound's gap is typically 0.8 to 1.5 eV too narrow, and can close."], "structure": {"cell": {"a": 5.298, "c": 10.131}, "sites": [["Ag", "2b", 0, 0, 0], ["Nb", "2c", "1/3", "2/3", 0.25], ["Te", "2d", "2/3", "1/3", 0.25], ["O", "12i", 0.0096, 0.3876, 0.6441]], "relaxed_in": "r²SCAN", "starting_structure": "a calculated one from the Alexandria database"}, "values": {"conductivity_W_per_m_K": null}, "ground_state": {"method": "r²SCAN", "program": "our DFT code", "energy_above_hull_meV_per_atom": 37, "magnetic_order": "none"}, "notes_on_the_results": {"notes": ["No conductivity was calculated, since the Boltzmann equation needs every phonon to be real.", "There are imaginary modes at 2 of the 4 wavevectors that were calculated. The lowest calculated mode is 17i cm⁻¹ at M. It has 46% of its kinetic energy on Ag and 46% on Nb. So the crystal would probably distort at 0 K, unless zero-point motion prevents it. Heat can make such a structure stable, which harmonic phonons can't show. The interpolation between the waves goes down to 35i cm⁻¹, which may be its own error."]}, "run_times": {"this_property": ["Our DFT code, r²SCAN single point (18 atoms, 256 k-points): 22 s on 4 vCPUs (AMD EPYC).", "Our DFT code, r²SCAN single point, 47 runs: from 19 s (18 atoms, 256 k-points) to 68 s (36 atoms, 128 k-points) on 16 vCPUs (AMD EPYC), summing to 36 min.", "Our DFT code, r²SCAN DFPT permittivity and Born charges with their ground state (18 atoms, 108 k-points, further k-points of its own for the field's response): 37 s on 16 vCPUs (AMD EPYC).", "phonopy, phonon spectrum and thermal properties from given force constants (18 atoms): 12 s on 4 vCPUs (Intel Xeon).", "phonopy, phonon density of states from given force constants (18 atoms): 5 s on 4 vCPUs (Intel Xeon).", "Together these used 9.7 vCPU-hours."]}}